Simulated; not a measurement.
{"series": "on several surfaces: SiMe₃(NEt₂) binds at X–H and loses Me as CH₄", "what_changes": "the surface", "about": "These values are gathered from the members' own records, and the series may have further members that aren't given here. A pair of members is compared in the methods that have both. The methods disagree on it if two put it in opposite orders, each by more than any stated margin, and it's otherwise too close to tell if one is within that margin. Signs are counted likewise. A percentage is null where the mean size is within the margin. Agreement between methods doesn't show that they're right.", "quantities": [{"quantity": "the barrier from the lowest earlier minimum on the surface to the saddle, in eV", "methods_and_checks": ["Plane-wave PAW DFT on slabs in the DFT code, with no zero-point terms. A learned potential proposed the structures, r²SCAN+rVV10 converged them, and any other method is a single point on those. This sort of step missed our check against measurements. Against 4 measured apparent activation energies, of silanes with silica's OH and of water with Al–CH₃, with zero-point terms added, r²SCAN+rVV10 was off by 0.27 eV on average (31% of their mean size), and too low in 2. On the same structures the error was 0.26 eV (30%) in HSE06-D3(BJ), 0.28 eV (33%) in rev-vdW-DF2, 0.48 eV (56%) in RPBE. Of 5 differences over 0.3 eV between those cases, r²SCAN+rVV10 had the right sign in 3, and was off by 0.45 eV (55%) on average. One reference was measured in supercritical CO₂, and one is our slope through two measured rates. No barrier of a metal precursor, or on a nitride, was checked. As a rough test of energies, one molecule's ligand exchanges in r²SCAN+rVV10 released this share of a whole cycle's measured heat, which includes the film's condensation: 72% for Al₂O₃. RPBE has no dispersion term, so can put a state that dispersion binds, as it does a large adsorbed molecule, far too high. The methods' agreement is therefore also counted without it. A value “on a cluster” is a hybrid's on the slab, corrected to the named method on a cluster that is cut from it, and so isn't independent of that hybrid's."], "members": [{"member": "amorphous SiO₂ with 4.1 OH per nm²", "note": "It lies at whichever site of one amorphous patch its own search chose, so a difference from another member can be that of their sites.", "r²SCAN+rVV10": 1.53, "CCSD(T) on a cluster": 1.75, "HSE06-D3(BJ)": 1.55, "rev-vdW-DF2": 1.42, "RPBE": 1.61, "ωB97M-V": 1.64}, {"member": "α-cristobalite SiO₂(101) with 4.9 single silanols per nm²", "r²SCAN+rVV10": 1.93, "CCSD(T) on a cluster": 2.04, "HSE06-D3(BJ)": 2.08, "rev-vdW-DF2": 1.82, "RPBE": 2.11, "ωB97M-V": 1.94}], "agreement": {"margin": 0.03, "all methods but CCSD(T) on a cluster and RPBE": {"on_each_member's_sign": {"agree": 2, "disagree": 0}, "on_each_pair's_order": {"agree": 1, "disagree": 0}}, "all methods": {"on_each_member's_sign": {"agree": 2, "disagree": 0}, "on_each_pair's_order": {"agree": 1, "disagree": 0}}, "HSE06-D3(BJ) against r²SCAN+rVV10": {"on_each_member's_sign": {"agree": 2, "disagree": 0}, "on_each_pair's_order": {"agree": 1, "disagree": 0}, "mean_difference": 0.085, "mean_absolute_difference_as_percent_of_the_mean_size": 4.9, "mean_absolute_difference_in_changes_between_members_as_percent_of_their_mean_size": 32.5}, "rev-vdW-DF2 against r²SCAN+rVV10": {"on_each_member's_sign": {"agree": 2, "disagree": 0}, "on_each_pair's_order": {"agree": 1, "disagree": 0}, "mean_difference": -0.11, "mean_absolute_difference_as_percent_of_the_mean_size": 6.4, "mean_absolute_difference_in_changes_between_members_as_percent_of_their_mean_size": 0.0}, "ωB97M-V against r²SCAN+rVV10": {"on_each_member's_sign": {"agree": 2, "disagree": 0}, "on_each_pair's_order": {"agree": 1, "disagree": 0}, "mean_difference": 0.06, "mean_absolute_difference_as_percent_of_the_mean_size": 3.5, "mean_absolute_difference_in_changes_between_members_as_percent_of_their_mean_size": 25.0}, "CCSD(T) on a cluster against r²SCAN+rVV10": {"on_each_member's_sign": {"agree": 2, "disagree": 0}, "on_each_pair's_order": {"agree": 1, "disagree": 0}, "mean_difference": 0.165, "mean_absolute_difference_as_percent_of_the_mean_size": 9.5, "mean_absolute_difference_in_changes_between_members_as_percent_of_their_mean_size": 27.5}, "RPBE against r²SCAN+rVV10": {"on_each_member's_sign": {"agree": 2, "disagree": 0}, "on_each_pair's_order": {"agree": 1, "disagree": 0}, "mean_difference": 0.13, "mean_absolute_difference_as_percent_of_the_mean_size": 7.5, "mean_absolute_difference_in_changes_between_members_as_percent_of_their_mean_size": 25.0}}}, {"quantity": "the largest rise on the whole way from the reactants to the products, any desorption included, in eV", "methods_and_checks": ["Plane-wave PAW DFT on slabs in the DFT code, with no zero-point terms. A learned potential proposed the structures, r²SCAN+rVV10 converged them, and any other method is a single point on those. This sort of step missed our check against measurements. Against 4 measured apparent activation energies, of silanes with silica's OH and of water with Al–CH₃, with zero-point terms added, r²SCAN+rVV10 was off by 0.27 eV on average (31% of their mean size), and too low in 2. On the same structures the error was 0.26 eV (30%) in HSE06-D3(BJ), 0.28 eV (33%) in rev-vdW-DF2, 0.48 eV (56%) in RPBE. Of 5 differences over 0.3 eV between those cases, r²SCAN+rVV10 had the right sign in 3, and was off by 0.45 eV (55%) on average. One reference was measured in supercritical CO₂, and one is our slope through two measured rates. No barrier of a metal precursor, or on a nitride, was checked. As a rough test of energies, one molecule's ligand exchanges in r²SCAN+rVV10 released this share of a whole cycle's measured heat, which includes the film's condensation: 72% for Al₂O₃. RPBE has no dispersion term, so can put a state that dispersion binds, as it does a large adsorbed molecule, far too high. The methods' agreement is therefore also counted without it. A value “on a cluster” is a hybrid's on the slab, corrected to the named method on a cluster that is cut from it, and so isn't independent of that hybrid's."], "members": [{"member": "amorphous SiO₂ with 4.1 OH per nm²", "note": "It lies at whichever site of one amorphous patch its own search chose, so a difference from another member can be that of their sites.", "r²SCAN+rVV10": 1.53, "CCSD(T) on a cluster": 1.75, "HSE06-D3(BJ)": 1.55, "rev-vdW-DF2": 1.42, "RPBE": 1.7, "ωB97M-V": 1.64}, {"member": "α-cristobalite SiO₂(101) with 4.9 single silanols per nm²", "r²SCAN+rVV10": 1.93, "CCSD(T) on a cluster": 2.04, "HSE06-D3(BJ)": 2.08, "rev-vdW-DF2": 1.82, "RPBE": 2.32, "ωB97M-V": 1.94}], "agreement": {"margin": 0.03, "all methods but CCSD(T) on a cluster and RPBE": {"on_each_member's_sign": {"agree": 2, "disagree": 0}, "on_each_pair's_order": {"agree": 1, "disagree": 0}}, "all methods": {"on_each_member's_sign": {"agree": 2, "disagree": 0}, "on_each_pair's_order": {"agree": 1, "disagree": 0}}, "HSE06-D3(BJ) against r²SCAN+rVV10": {"on_each_member's_sign": {"agree": 2, "disagree": 0}, "on_each_pair's_order": {"agree": 1, "disagree": 0}, "mean_difference": 0.085, "mean_absolute_difference_as_percent_of_the_mean_size": 4.9, "mean_absolute_difference_in_changes_between_members_as_percent_of_their_mean_size": 32.5}, "rev-vdW-DF2 against r²SCAN+rVV10": {"on_each_member's_sign": {"agree": 2, "disagree": 0}, "on_each_pair's_order": {"agree": 1, "disagree": 0}, "mean_difference": -0.11, "mean_absolute_difference_as_percent_of_the_mean_size": 6.4, "mean_absolute_difference_in_changes_between_members_as_percent_of_their_mean_size": 0.0}, "ωB97M-V against r²SCAN+rVV10": {"on_each_member's_sign": {"agree": 2, "disagree": 0}, "on_each_pair's_order": {"agree": 1, "disagree": 0}, "mean_difference": 0.06, "mean_absolute_difference_as_percent_of_the_mean_size": 3.5, "mean_absolute_difference_in_changes_between_members_as_percent_of_their_mean_size": 25.0}, "CCSD(T) on a cluster against r²SCAN+rVV10": {"on_each_member's_sign": {"agree": 2, "disagree": 0}, "on_each_pair's_order": {"agree": 1, "disagree": 0}, "mean_difference": 0.165, "mean_absolute_difference_as_percent_of_the_mean_size": 9.5, "mean_absolute_difference_in_changes_between_members_as_percent_of_their_mean_size": 27.5}, "RPBE against r²SCAN+rVV10": {"on_each_member's_sign": {"agree": 2, "disagree": 0}, "on_each_pair's_order": {"agree": 1, "disagree": 0}, "mean_difference": 0.28, "mean_absolute_difference_as_percent_of_the_mean_size": 16.2, "mean_absolute_difference_in_changes_between_members_as_percent_of_their_mean_size": 55.0}}}, {"quantity": "the saddle's energy from the gas, in eV", "methods_and_checks": ["Plane-wave PAW DFT on slabs in the DFT code, with no zero-point terms. A learned potential proposed the structures, r²SCAN+rVV10 converged them, and any other method is a single point on those. This sort of step missed our check against measurements. Against 4 measured apparent activation energies, of silanes with silica's OH and of water with Al–CH₃, with zero-point terms added, r²SCAN+rVV10 was off by 0.27 eV on average (31% of their mean size), and too low in 2. On the same structures the error was 0.26 eV (30%) in HSE06-D3(BJ), 0.28 eV (33%) in rev-vdW-DF2, 0.48 eV (56%) in RPBE. Of 5 differences over 0.3 eV between those cases, r²SCAN+rVV10 had the right sign in 3, and was off by 0.45 eV (55%) on average. One reference was measured in supercritical CO₂, and one is our slope through two measured rates. No barrier of a metal precursor, or on a nitride, was checked. As a rough test of energies, one molecule's ligand exchanges in r²SCAN+rVV10 released this share of a whole cycle's measured heat, which includes the film's condensation: 72% for Al₂O₃. RPBE has no dispersion term, so can put a state that dispersion binds, as it does a large adsorbed molecule, far too high. The methods' agreement is therefore also counted without it. A value “on a cluster” is a hybrid's on the slab, corrected to the named method on a cluster that is cut from it, and so isn't independent of that hybrid's."], "members": [{"member": "amorphous SiO₂ with 4.1 OH per nm²", "note": "It lies at whichever site of one amorphous patch its own search chose, so a difference from another member can be that of their sites.", "r²SCAN+rVV10": 0.47, "CCSD(T) on a cluster": 0.69, "HSE06-D3(BJ)": 0.43, "rev-vdW-DF2": 0.43, "RPBE": 1.7, "ωB97M-V": 0.59}, {"member": "α-cristobalite SiO₂(101) with 4.9 single silanols per nm²", "r²SCAN+rVV10": 0.96, "CCSD(T) on a cluster": 1.08, "HSE06-D3(BJ)": 1.08, "rev-vdW-DF2": 0.94, "RPBE": 2.32, "ωB97M-V": 0.98}], "agreement": {"margin": 0.03, "all methods but CCSD(T) on a cluster and RPBE": {"on_each_member's_sign": {"agree": 2, "disagree": 0}, "on_each_pair's_order": {"agree": 1, "disagree": 0}}, "all methods": {"on_each_member's_sign": {"agree": 2, "disagree": 0}, "on_each_pair's_order": {"agree": 1, "disagree": 0}}, "HSE06-D3(BJ) against r²SCAN+rVV10": {"on_each_member's_sign": {"agree": 2, "disagree": 0}, "on_each_pair's_order": {"agree": 1, "disagree": 0}, "mean_difference": 0.04, "mean_absolute_difference_as_percent_of_the_mean_size": 11.2, "mean_absolute_difference_in_changes_between_members_as_percent_of_their_mean_size": 32.7}, "rev-vdW-DF2 against r²SCAN+rVV10": {"on_each_member's_sign": {"agree": 2, "disagree": 0}, "on_each_pair's_order": {"agree": 1, "disagree": 0}, "mean_difference": -0.03, "mean_absolute_difference_as_percent_of_the_mean_size": 4.2, "mean_absolute_difference_in_changes_between_members_as_percent_of_their_mean_size": 4.1}, "ωB97M-V against r²SCAN+rVV10": {"on_each_member's_sign": {"agree": 2, "disagree": 0}, "on_each_pair's_order": {"agree": 1, "disagree": 0}, "mean_difference": 0.07, "mean_absolute_difference_as_percent_of_the_mean_size": 9.8, "mean_absolute_difference_in_changes_between_members_as_percent_of_their_mean_size": 20.4}, "CCSD(T) on a cluster against r²SCAN+rVV10": {"on_each_member's_sign": {"agree": 2, "disagree": 0}, "on_each_pair's_order": {"agree": 1, "disagree": 0}, "mean_difference": 0.17, "mean_absolute_difference_as_percent_of_the_mean_size": 23.8, "mean_absolute_difference_in_changes_between_members_as_percent_of_their_mean_size": 20.4}, "RPBE against r²SCAN+rVV10": {"on_each_member's_sign": {"agree": 2, "disagree": 0}, "on_each_pair's_order": {"agree": 1, "disagree": 0}, "mean_difference": 1.29, "mean_absolute_difference_as_percent_of_the_mean_size": 181.1, "mean_absolute_difference_in_changes_between_members_as_percent_of_their_mean_size": 26.5}}}, {"quantity": "the adsorption energy, in eV", "methods_and_checks": ["Plane-wave PAW DFT on slabs in the DFT code, with no zero-point terms. A learned potential proposed the structures, r²SCAN+rVV10 converged them, and any other method is a single point on those. This sort of step missed our check against measurements. Against 4 measured apparent activation energies, of silanes with silica's OH and of water with Al–CH₃, with zero-point terms added, r²SCAN+rVV10 was off by 0.27 eV on average (31% of their mean size), and too low in 2. On the same structures the error was 0.26 eV (30%) in HSE06-D3(BJ), 0.28 eV (33%) in rev-vdW-DF2, 0.48 eV (56%) in RPBE. Of 5 differences over 0.3 eV between those cases, r²SCAN+rVV10 had the right sign in 3, and was off by 0.45 eV (55%) on average. One reference was measured in supercritical CO₂, and one is our slope through two measured rates. No barrier of a metal precursor, or on a nitride, was checked. As a rough test of energies, one molecule's ligand exchanges in r²SCAN+rVV10 released this share of a whole cycle's measured heat, which includes the film's condensation: 72% for Al₂O₃. RPBE has no dispersion term, so can put a state that dispersion binds, as it does a large adsorbed molecule, far too high. The methods' agreement is therefore also counted without it. A value “on a cluster” is a hybrid's on the slab, corrected to the named method on a cluster that is cut from it, and so isn't independent of that hybrid's."], "members": [{"member": "amorphous SiO₂ with 4.1 OH per nm²", "note": "It lies at whichever site of one amorphous patch its own search chose, so a difference from another member can be that of their sites.", "r²SCAN+rVV10": -1.06, "CCSD(T) on a cluster": -1.06, "HSE06-D3(BJ)": -1.12, "rev-vdW-DF2": -0.99, "RPBE": 0.09, "ωB97M-V": -1.05}, {"member": "α-cristobalite SiO₂(101) with 4.9 single silanols per nm²", "r²SCAN+rVV10": -0.98, "CCSD(T) on a cluster": -0.95, "HSE06-D3(BJ)": -0.99, "rev-vdW-DF2": -0.88, "RPBE": 0.21, "ωB97M-V": -0.96}], "agreement": {"margin": 0.03, "all methods but CCSD(T) on a cluster and RPBE": {"on_each_member's_sign": {"agree": 2, "disagree": 0}, "on_each_pair's_order": {"agree": 1, "disagree": 0}}, "all methods": {"on_each_member's_sign": {"agree": 0, "disagree": 2}, "on_each_pair's_order": {"agree": 1, "disagree": 0}}, "HSE06-D3(BJ) against r²SCAN+rVV10": {"on_each_member's_sign": {"agree": 2, "disagree": 0}, "on_each_pair's_order": {"agree": 1, "disagree": 0}, "mean_difference": -0.035, "mean_absolute_difference_as_percent_of_the_mean_size": 3.4, "mean_absolute_difference_in_changes_between_members_as_percent_of_their_mean_size": 62.5}, "rev-vdW-DF2 against r²SCAN+rVV10": {"on_each_member's_sign": {"agree": 2, "disagree": 0}, "on_each_pair's_order": {"agree": 1, "disagree": 0}, "mean_difference": 0.085, "mean_absolute_difference_as_percent_of_the_mean_size": 8.3, "mean_absolute_difference_in_changes_between_members_as_percent_of_their_mean_size": 37.5}, "ωB97M-V against r²SCAN+rVV10": {"on_each_member's_sign": {"agree": 2, "disagree": 0}, "on_each_pair's_order": {"agree": 1, "disagree": 0}, "mean_difference": 0.015, "mean_absolute_difference_as_percent_of_the_mean_size": 1.5, "mean_absolute_difference_in_changes_between_members_as_percent_of_their_mean_size": 12.5}, "CCSD(T) on a cluster against r²SCAN+rVV10": {"on_each_member's_sign": {"agree": 2, "disagree": 0}, "on_each_pair's_order": {"agree": 1, "disagree": 0}, "mean_difference": 0.015, "mean_absolute_difference_as_percent_of_the_mean_size": 1.5, "mean_absolute_difference_in_changes_between_members_as_percent_of_their_mean_size": 37.5}, "RPBE against r²SCAN+rVV10": {"on_each_member's_sign": {"agree": 0, "disagree": 2}, "on_each_pair's_order": {"agree": 1, "disagree": 0}, "mean_difference": 1.17, "mean_absolute_difference_as_percent_of_the_mean_size": 114.7, "mean_absolute_difference_in_changes_between_members_as_percent_of_their_mean_size": 50.0}}}, {"quantity": "the reaction energy, in eV", "methods_and_checks": ["Plane-wave PAW DFT on slabs in the DFT code, with no zero-point terms. A learned potential proposed the structures, r²SCAN+rVV10 converged them, and any other method is a single point on those. This sort of step missed our check against measurements. Against 4 measured apparent activation energies, of silanes with silica's OH and of water with Al–CH₃, with zero-point terms added, r²SCAN+rVV10 was off by 0.27 eV on average (31% of their mean size), and too low in 2. On the same structures the error was 0.26 eV (30%) in HSE06-D3(BJ), 0.28 eV (33%) in rev-vdW-DF2, 0.48 eV (56%) in RPBE. Of 5 differences over 0.3 eV between those cases, r²SCAN+rVV10 had the right sign in 3, and was off by 0.45 eV (55%) on average. One reference was measured in supercritical CO₂, and one is our slope through two measured rates. No barrier of a metal precursor, or on a nitride, was checked. As a rough test of energies, one molecule's ligand exchanges in r²SCAN+rVV10 released this share of a whole cycle's measured heat, which includes the film's condensation: 72% for Al₂O₃. RPBE has no dispersion term, so can put a state that dispersion binds, as it does a large adsorbed molecule, far too high. The methods' agreement is therefore also counted without it. A value “on a cluster” is a hybrid's on the slab, corrected to the named method on a cluster that is cut from it, and so isn't independent of that hybrid's."], "members": [{"member": "amorphous SiO₂ with 4.1 OH per nm²", "note": "It lies at whichever site of one amorphous patch its own search chose, so a difference from another member can be that of their sites.", "r²SCAN+rVV10": -2.13, "HSE06-D3(BJ)": -2.13, "rev-vdW-DF2": -2.04, "RPBE": -1.14, "ωB97M-V": -2.11}, {"member": "α-cristobalite SiO₂(101) with 4.9 single silanols per nm²", "r²SCAN+rVV10": -2.09, "HSE06-D3(BJ)": -2.05, "rev-vdW-DF2": -1.96, "RPBE": -1.13, "ωB97M-V": -2.04}], "agreement": {"margin": 0.03, "all methods but RPBE": {"on_each_member's_sign": {"agree": 2, "disagree": 0}, "on_each_pair's_order": {"agree": 1, "disagree": 0}}, "all methods": {"on_each_member's_sign": {"agree": 2, "disagree": 0}, "on_each_pair's_order": {"agree": 0, "disagree": 0, "too_close_to_tell": 1}}, "HSE06-D3(BJ) against r²SCAN+rVV10": {"on_each_member's_sign": {"agree": 2, "disagree": 0}, "on_each_pair's_order": {"agree": 1, "disagree": 0}, "mean_difference": 0.02, "mean_absolute_difference_as_percent_of_the_mean_size": 0.9, "mean_absolute_difference_in_changes_between_members_as_percent_of_their_mean_size": 100.0}, "rev-vdW-DF2 against r²SCAN+rVV10": {"on_each_member's_sign": {"agree": 2, "disagree": 0}, "on_each_pair's_order": {"agree": 1, "disagree": 0}, "mean_difference": 0.11, "mean_absolute_difference_as_percent_of_the_mean_size": 5.2, "mean_absolute_difference_in_changes_between_members_as_percent_of_their_mean_size": 100.0}, "ωB97M-V against r²SCAN+rVV10": {"on_each_member's_sign": {"agree": 2, "disagree": 0}, "on_each_pair's_order": {"agree": 1, "disagree": 0}, "mean_difference": 0.035, "mean_absolute_difference_as_percent_of_the_mean_size": 1.7, "mean_absolute_difference_in_changes_between_members_as_percent_of_their_mean_size": 75.0}, "RPBE against r²SCAN+rVV10": {"on_each_member's_sign": {"agree": 2, "disagree": 0}, "on_each_pair's_order": {"agree": 0, "disagree": 0, "too_close_to_tell": 1}, "mean_difference": 0.975, "mean_absolute_difference_as_percent_of_the_mean_size": 46.2, "mean_absolute_difference_in_changes_between_members_as_percent_of_their_mean_size": 75.0}}}]}